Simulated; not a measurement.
{"formula": "MgB2", "space_group": "P6/mmm", "property": "the optical frequencies, with the atoms that move in each", "method": {"name": "lattice dynamics at Γ, starting from the crystal as relaxed in r²SCAN", "program": "our DFT code", "run_in": "r²SCAN", "as_run": ["Our DFT code calculated the vibrations at Γ by perturbation theory in r²SCAN, for the relaxed crystal."], "in_general": "The harmonic frequencies at the zone centre of the primitive cell are calculated in the ground state's own method and magnetic order, for a metal or an insulator. They leave out the longitudinal shift, anharmonicity and the rest of the zone, so they can't show that a crystal is stable. Against 15 or more crystals' measurements, r²SCAN's and HSE06's highest frequency was typically 2 or 3% off, more if soft. Our DFT code gives the force constants, or VASP the forces on displaced atoms, from which our own scripts take them. The scripts impose the crystal's symmetry and the acoustic sum rule, and find the modes."}, "notes": ["Our DFT code calculated the vibrations at Γ by perturbation theory in r²SCAN, for the relaxed crystal."], "structure": {"cell": {"a": 3.068, "c": 3.514}, "sites": [["Mg", "1a", 0, 0, 0], ["B", "2d", "1/3", "2/3", 0.5]], "relaxed_in": "r²SCAN", "starting_structure": "a measured one from the Crystallography Open Database"}, "values": {"lowest_optical_vibration_at_Γ_in_cm⁻¹": 342, "highest_vibration_at_Γ_without_the_longitudinal_shift_in_cm⁻¹": 709}, "notes_on_the_results": {"notes": ["Optical vibrations at Γ in cm⁻¹, each with the element that has the largest share of its kinetic energy: 342 (×2, 53% B), 403 (53% B), 526 (×2, 100% B), 709 (100% B).", "Each element's frequency in cm⁻¹, if one of its atoms moved in every primitive cell, all in step, with the other atoms held, as a root mean square over sites and directions: Mg 249 and B 459. That leaves out the forces between an atom and its own copies, the nearest 3.1 Å away, so an atom that moved alone could be far faster. The root mean square of all the frequencies at Γ, with the three acoustic ones as zero, is 401 cm⁻¹."]}, "run_times": {"this_calculation": ["Our DFT code, r²SCAN DFPT Γ-point phonons with their ground state (3 atoms, 8,379 k-points): 22 s on 16 vCPUs (AMD EPYC)."]}}